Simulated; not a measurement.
{"subject": "A step of wet etching: the B–O bond of B(OH)₂–OSi(OH)₃, attacked in water by H₃PO₄, with 1 further water molecule", "context": "The cluster is a free molecule that stands for one site of borosilicate glass, with no lattice to hold it. The etchant is met in hot phosphoric acid. Clusters and etchants are crossed systematically, so this needn't be a workable etch, and one step's rate isn't a film's etch rate.", "cluster_smiles": "O[Si](O)(O)[O:2][B:1](O)O", "etchant_smiles": "[OH:3]P(O)(O)=O", "numbered_atoms": "1 is the centre, 2 leaves it, and 3 or an atom like it attacks. Protons on N, O, S and halogens are free to move, so the names are of the starting forms.", "total_charge": 0, "method": {"search": "A learned potential (OrbMol-v2), with a correction for the solvent that we fitted to DFT, searched at random for the complexes, intermediates and saddles, with protons passing directly or by way of the other molecules. It kept only paths on which the named etchant breaks the named bond, though a water may bind the centre too, and which leave the cluster's other bonds whole. So an attack by another of the molecules, on another bond or on a capping group may be faster. Most of that search ran on a quicker network that we taught to copy the potential, which then refined the lowest. All structures are closed shells, so no path by way of radicals, or of the solid's own electrons and holes, was searched.", "structures_and_vibrations": "B3LYP-D4 in PySCF, in a C-PCM continuum of water with SMD's radii (but at least 2 Å for metals), then converged the lowest candidates, followed each saddle downhill to both its ends by relaxations in short steps, and gave the vibrations, by differences of its forces. Its basis is def2-SVP on H to F, and def2-TZVP on heavier atoms without the main groups' f functions, with diffuse functions on N, chalcogens and halogens. Every structure, vibration and energy here is from DFT or beyond. ", "energies": "Final energies are single points by PySCF, in the def2-TZVPD basis with density fitting, in SMD's continuum of water at 25 °C, with SMD18's radii for Br and I and at least 2 Å for each metal. Elements past Kr have def2's scalar-relativistic core potentials, and there is no other relativity, no spin–orbit coupling and no counterpoise correction. The second continuum is C-PCM, with 1.2 times the van der Waals radii (1.32 Å for H, and at least 2.4 Å for metals) and no surface tensions. The values in a vacuum are on the same structures. There most ions with two or more negative charges don't bind their last electrons, which only the basis holds in. CCSD(T) is a composite estimate of its basis limit in a vacuum, with ωB97M-V's solvation energy added: Hartree–Fock in quadruple zeta, MP2's correlation extrapolated from triple and quadruple zeta (both by PySCF), and Psi4's DLPNO-CCSD(T) less its local MP2 in triple zeta, with its normal cut-offs, but for a tight one on pairs and looser ones on triples. The bases are jun-cc-pV(n+d)Z for H, B to F and Al to Cl, cc-pwCVnZ for the d block, and aug-cc-pwCVnZ less its highest diffuse shell for the heavier p block, with core potentials from Cu on. The d block's outer cores and the heavier p block's d shells are correlated, and other cores are frozen. On 14 small reactions of ours, the local approximation was 0.014 eV (0.6% of their mean size) from canonical CCSD(T) on average, and at most 0.04 eV (3%), and bound every complex a little too weakly.", "charges_and_bond_orders": "Charges, Wiberg's bond orders (both in intrinsic atomic orbitals) and frontier levels are ωB97M-V's in SMD. Atoms are numbered by their lines in that point's own structure, and angles are in degrees.", "free_energies": "A free energy adds to each method's energy the zero-point and thermal terms of a rigid rotor and harmonic oscillator, with Grimme's free-rotor entropy for soft modes, at 1 mol/L. Each state is the lowest arrangement that was found for it, with no symmetry number or entropy of conformers, so values are for one bond. Changes of conformer and of hydrogen bonds, the moves of protons away from an intermediate's centre or within the reactants' and products' complexes, and a metal's uptake of water are all taken to be fast.", "barriers_and_rates": "The barrier is the largest rise in free energy along the path, from the separate reactants, their complex, or any intermediate that is reached before that rise's top. B3LYP-D4, with estimated thermal terms, judges which minima off the path are so reached. But where such a minimum seemed deep enough to raise the barrier, and its way in lay within about 30 kJ/mol of that top, ωB97M-V at 25 °C settles it for all methods. Every method's barrier is along the path that is lowest by ωB97M-V, which needn't be its own lowest. Rates are Eyring's, with no tunnelling or recrossing. The continuum is that of pure water at 25 °C at every temperature, which is a rough stand-in for a hot or concentrated bath, and its own entropy is counted in the energy. Bringing molecules together costs a gas's entropy here, so a barrier from the separate reactants probably grows too fast with temperature, by roughly 15 kJ/mol in 100 K, and these rates give no reliable activation energy."}, "known_errors": "These calculations missed their check against measurements, in every method. On 31 measured rates of molecules in water, ωB97M-V's barriers are 13 kJ/mol (17%) off on average, which is over a hundredfold in rate. It orders 49 of 53 clearly different pairs of molecules' rates rightly, but its differences are about as far off as the measured ones are large. Against 19 etch rates of Si, Ge and their compounds, each taken as one site's barrier, it's 27 kJ/mol (30%) off, and orders only 16 of 21 clear pairs rightly, so it doesn't predict selectivities. Its 22 activation energies are 30 kJ/mol (51%) too low on average. No molecule tested an oxidation, fluoride's attack on Si, or any bond of Si or Ge but Si–O, and nothing tested HfO₂, ZrO₂, a low-k film or any III–V compound but AlN. For four reactions of fluoroborates, ωB97M-V's barriers are 16 kJ/mol (17%) off on average. In our own tests, three new searches in place of the one, with an earlier and less thorough way of following them up, moved 102 barriers by 4 kJ/mol (6%) on average, 13 of them by over 10, and by at most 26. Converging and vibrating the structures again in a triple-zeta basis on every atom moved 21 smaller cases' barriers by 1.2 kJ/mol (1.4%) on average, and by at most 4. The forces leave out the grid's response. Adding it, on a finer grid, moved 34 structures' free energies by 0.3 kJ/mol on average (0.4% of a typical barrier), and by at most 3.", "separate_reactants": {"about": "The zero of every level is the cluster alone at 1 mol/L, and the etchant together with its waters at 1 mol/L, each in the continuum.", "cluster": {"centre": "B2", "centre's_charge": 0.99, "centre's_neighbours": [{"atoms": "B2–O4", "group": "O(Si), which leaves", "length_ang": 1.375, "bond_order": 0.94, "charge": -0.89, "hydrogen_bonds_accepted": 0}, {"atoms": "B2–O1", "group": "OH", "length_ang": 1.367, "bond_order": 1.01, "charge": -0.75, "hydrogen_bonds_accepted": 0, "angle_from_the_leaving_atom": 121}, {"atoms": "B2–O3", "group": "OH", "length_ang": 1.369, "bond_order": 1.0, "charge": -0.75, "hydrogen_bonds_accepted": 0, "angle_from_the_leaving_atom": 119}], "highest_filled_eV": -11.565, "lowest_empty_eV": 0.49}, "etchant_with_its_waters": {"molecules": "H₃PO₄ + H₂O", "highest_filled_eV": -11.222}}, "mechanism": "associative: the centre takes a new group, and the bond breaks afterwards", "lowest_path_found": [{"point": "the reactants' complex", "molecules": "BSiH₅O₆ + H₃PO₄ + H₂O", "free_energy_at_25_C_kJ_per_mol": {"ωB97M-V": 7.9, "PBE0-D3(BJ)": -0.2, "r²SCAN-D4": -1.0, "LC-ωPBE-D3(BJ)": 8.1, "ωB97M-V in C-PCM": 2.5}, "energy_without_thermal_terms_by_ωB97M-V_kJ_per_mol": -58.2, "centre": "B6", "centre's_charge": 0.98, "centre's_neighbours": [{"atoms": "B6–O5", "group": "O(Si), which leaves", "length_ang": 1.374, "bond_order": 0.94, "charge": -0.87, "hydrogen_bonds_accepted": 0}, {"atoms": "B6–O7", "group": "OH", "length_ang": 1.368, "bond_order": 1.0, "charge": -0.73, "hydrogen_bonds_accepted": 1, "angle_from_the_leaving_atom": 123}, {"atoms": "B6–O8", "group": "OH", "length_ang": 1.369, "bond_order": 1.01, "charge": -0.74, "hydrogen_bonds_accepted": 0, "angle_from_the_leaving_atom": 120}]}, {"point": "saddle 1", "what": "Between the two ends of its descents, B6–O13 forms.", "unstable_mode_per_cm": "177i", "that_mode_mostly_changes": ["B6–O13"], "free_energy_at_25_C_kJ_per_mol": {"ωB97M-V": 40.9, "PBE0-D3(BJ)": 37.9, "r²SCAN-D4": 34.4, "LC-ωPBE-D3(BJ)": 41.5, "ωB97M-V in C-PCM": 35.7}, "energy_without_thermal_terms_by_ωB97M-V_kJ_per_mol": -25.8, "centre": "B6", "centre's_charge": 0.91, "centre's_neighbours": [{"atoms": "B6–O5", "group": "O(Si), which leaves", "length_ang": 1.41, "bond_order": 0.85, "charge": -0.89, "hydrogen_bonds_accepted": 0}, {"atoms": "B6–O7", "group": "OH", "length_ang": 1.417, "bond_order": 0.86, "charge": -0.74, "hydrogen_bonds_accepted": 1, "angle_from_the_leaving_atom": 115}, {"atoms": "B6–O8", "group": "OH", "length_ang": 1.402, "bond_order": 0.92, "charge": -0.78, "hydrogen_bonds_accepted": 0, "angle_from_the_leaving_atom": 117}, {"atoms": "B6–O13", "group": "O(P)", "length_ang": 1.844, "bond_order": 0.38, "charge": -0.93, "hydrogen_bonds_accepted": 0, "angle_from_the_leaving_atom": 102}]}, {"point": "intermediate 1", "what": "an adduct", "molecules": "BSiH₇PO₁₀⁻ + H₃O⁺", "free_energy_at_25_C_kJ_per_mol": {"ωB97M-V": 40.1, "PBE0-D3(BJ)": 32.1, "r²SCAN-D4": 29.7, "LC-ωPBE-D3(BJ)": 34.7, "ωB97M-V in C-PCM": 40.1}, "energy_without_thermal_terms_by_ωB97M-V_kJ_per_mol": -29.2, "centre": "B6", "centre's_charge": 0.9, "centre's_neighbours": [{"atoms": "B6–O5", "group": "O(Si), which leaves", "length_ang": 1.449, "bond_order": 0.78, "charge": -0.9, "hydrogen_bonds_accepted": 0}, {"atoms": "B6–O7", "group": "OH", "length_ang": 1.475, "bond_order": 0.75, "charge": -0.72, "hydrogen_bonds_accepted": 1, "angle_from_the_leaving_atom": 109}, {"atoms": "B6–O8", "group": "OH", "length_ang": 1.432, "bond_order": 0.86, "charge": -0.8, "hydrogen_bonds_accepted": 0, "angle_from_the_leaving_atom": 114}, {"atoms": "B6–O13", "group": "O(P)", "length_ang": 1.55, "bond_order": 0.64, "charge": -0.88, "hydrogen_bonds_accepted": 0, "angle_from_the_leaving_atom": 108}]}, {"point": "saddle 2", "what": "Between the two ends of its descents, B6–O5 breaks and H23 moves from O14 to O5.", "unstable_mode_per_cm": "532i", "that_mode_mostly_changes": ["O14–H23", "O5–H23"], "free_energy_at_25_C_kJ_per_mol": {"ωB97M-V": 49.8, "PBE0-D3(BJ)": 43.6, "r²SCAN-D4": 39.6, "LC-ωPBE-D3(BJ)": 45.4, "ωB97M-V in C-PCM": 53.8}, "energy_without_thermal_terms_by_ωB97M-V_kJ_per_mol": -14.2, "centre": "B6", "centre's_charge": 0.89, "centre's_neighbours": [{"atoms": "B6–O5", "group": "OH(Si), which leaves", "length_ang": 1.61, "bond_order": 0.55, "charge": -0.83, "hydrogen_bonds_accepted": 0}, {"atoms": "B6–O7", "group": "OH", "length_ang": 1.415, "bond_order": 0.9, "charge": -0.78, "hydrogen_bonds_accepted": 0, "angle_from_the_leaving_atom": 108}, {"atoms": "B6–O8", "group": "OH", "length_ang": 1.43, "bond_order": 0.86, "charge": -0.76, "hydrogen_bonds_accepted": 1, "angle_from_the_leaving_atom": 109}, {"atoms": "B6–O13", "group": "O(P)", "length_ang": 1.497, "bond_order": 0.71, "charge": -0.86, "hydrogen_bonds_accepted": 0, "angle_from_the_leaving_atom": 104}], "other_changing_bonds": [{"atoms": "O5–H23", "length_ang": 1.171, "bond_order": 0.44}, {"atoms": "O14–H23", "length_ang": 1.25, "bond_order": 0.38}]}, {"point": "the products' complex", "molecules": "BH₄PO₆ + SiH₄O₄ + H₂O", "free_energy_at_25_C_kJ_per_mol": {"ωB97M-V": 19.1, "PBE0-D3(BJ)": 14.2, "r²SCAN-D4": 13.5, "LC-ωPBE-D3(BJ)": 20.6, "ωB97M-V in C-PCM": 20.9}, "energy_without_thermal_terms_by_ωB97M-V_kJ_per_mol": -45.6, "centre": "B6", "centre's_charge": 0.99, "centre's_neighbours": [{"atoms": "B6–O5", "group": "OH(Si), which leaves", "length_ang": 3.553, "bond_order": 0, "charge": -0.92, "hydrogen_bonds_accepted": 0}, {"atoms": "B6–O7", "group": "OH", "length_ang": 1.365, "bond_order": 1.0, "charge": -0.71, "hydrogen_bonds_accepted": 1}, {"atoms": "B6–O8", "group": "OH", "length_ang": 1.356, "bond_order": 1.05, "charge": -0.73, "hydrogen_bonds_accepted": 0}, {"atoms": "B6–O13", "group": "O(P)", "length_ang": 1.392, "bond_order": 0.89, "charge": -0.83, "hydrogen_bonds_accepted": 0}]}], "barrier": {"at_25_C_kJ_per_mol": {"ωB97M-V": 49.8, "PBE0-D3(BJ)": 43.8, "r²SCAN-D4": 40.6, "LC-ωPBE-D3(BJ)": 45.4, "ωB97M-V in C-PCM": 53.8}, "range_over_the_methods_kJ_per_mol": 13.2, "that_range_as_percent_of_ωB97M-V's_barrier": 26, "by_ωB97M-V_it_runs": "from the separate reactants to saddle 2", "its_parts_by_ωB97M-V_kJ_per_mol": {"energy_in_a_vacuum": -52.7, "the_continuum": 38.5, "zero_point_energy": 3.7, "thermal_enthalpy": -5.6, "minus_T_times_entropy": 65.9}, "the_same_rise_by_the_structures'_B3LYP-D4_kJ_per_mol": 39.2}, "rates": [{"celsius": 25, "barrier_by_ωB97M-V_kJ_per_mol": 49.8, "log10_of_the_rate_per_second_with_1_mol_per_L_of_etchant": {"ωB97M-V": 4.1, "PBE0-D3(BJ)": 5.1, "r²SCAN-D4": 5.7, "LC-ωPBE-D3(BJ)": 4.8, "ωB97M-V in C-PCM": 3.4}, "log10_of_the_dilute_rate_constant_from_the_separate_reactants_by_ωB97M-V_L_per_mol_s": 4.1}, {"celsius": 80, "barrier_by_ωB97M-V_kJ_per_mol": 61.6, "log10_of_the_rate_per_second_with_1_mol_per_L_of_etchant": {"ωB97M-V": 3.8, "PBE0-D3(BJ)": 4.7, "r²SCAN-D4": 5.3, "LC-ωPBE-D3(BJ)": 4.4, "ωB97M-V in C-PCM": 3.2}}, {"celsius": 160, "barrier_by_ωB97M-V_kJ_per_mol": 78.7, "log10_of_the_rate_per_second_with_1_mol_per_L_of_etchant": {"ωB97M-V": 3.5, "PBE0-D3(BJ)": 4.2, "r²SCAN-D4": 4.7, "LC-ωPBE-D3(BJ)": 4.0, "ωB97M-V in C-PCM": 3.0}}], "other_minima": [{"point": "intermediate 2", "what": "an adduct", "molecules": "BSiH₈PO₁₀ + H₂O", "free_energy_at_25_C_kJ_per_mol": {"ωB97M-V": 22.8, "PBE0-D3(BJ)": 17.5, "r²SCAN-D4": 16.3, "LC-ωPBE-D3(BJ)": 19.1, "ωB97M-V in C-PCM": 19.9}, "energy_without_thermal_terms_by_ωB97M-V_kJ_per_mol": -45.8, "centre": "B6", "centre's_charge": 0.9, "centre's_neighbours": [{"atoms": "B6–O5", "group": "O(Si), which leaves", "length_ang": 1.423, "bond_order": 0.85, "charge": -0.9, "hydrogen_bonds_accepted": 0}, {"atoms": "B6–O7", "group": "OH", "length_ang": 1.438, "bond_order": 0.84, "charge": -0.75, "hydrogen_bonds_accepted": 1, "angle_from_the_leaving_atom": 115}, {"atoms": "B6–O8", "group": "OH₂", "length_ang": 1.549, "bond_order": 0.6, "charge": -0.6, "hydrogen_bonds_accepted": 0, "angle_from_the_leaving_atom": 106}, {"atoms": "B6–O13", "group": "O(P)", "length_ang": 1.497, "bond_order": 0.71, "charge": -0.87, "hydrogen_bonds_accepted": 0, "angle_from_the_leaving_atom": 113}]}], "net_reaction": {"about": "That bond's reaction with the neutral reagent, between separate molecules in the continuum with no explicit water, each at 1 mol/L but for water, which is pure. Against eight measured equilibria, ωB97M-V's net reactions are 28 kJ/mol (109%) too favourable for the four in which HF replaces a borate's OH, and 6 (47%) off on average for the rest.", "smiles": "O=P(O)(O)O + OB(O)O[Si](O)(O)O >> O=P(O)(O)OB(O)O + O[Si](O)(O)O", "free_energy_at_25_C_kJ_per_mol": {"ωB97M-V": 6.8, "PBE0-D3(BJ)": 7.2, "r²SCAN-D4": 7.4, "LC-ωPBE-D3(BJ)": 7.4, "CCSD(T)": 6.7, "ωB97M-V in C-PCM": 8.0}, "energy_without_thermal_terms_by_ωB97M-V_kJ_per_mol": 6.8}, "other_saddles_or_held_points": {"about": "These are the structures' own B3LYP-D4 energies, with no thermal terms, above the reactants' complex. None is on the paths above.", "list": [{"between": ["the reactants' complex", "intermediate 2"], "is_a_saddle": true, "energy_kJ_per_mol": 42.1, "changing_bonds_ang": ["B–O 1.88", "O–H 1.05", "O–H 1.46"]}, {"between": ["the products' complex", "an adduct"], "is_a_saddle": true, "energy_kJ_per_mol": 45.9, "changing_bonds_ang": ["O–B 1.81"]}, {"between": ["intermediate 2", "an adduct"], "is_a_saddle": true, "energy_kJ_per_mol": 58.0, "changing_bonds_ang": ["O–H 1.33", "O–H 2.17", "O–H 1.11"]}, {"between": ["the products' complex", "intermediate 2"], "is_a_saddle": true, "energy_kJ_per_mol": 66.2, "changing_bonds_ang": ["O–B 1.57", "O–H 1.31", "O–H 1.91", "O–H 1.12"]}]}, "starts_in_the_search": 10437, "series": ["B–OSi(OH)₃, with OH or F on the centre, in which what changes is the number of F groups on the centre", "B(OH)₂ bound to a bridge, in which what changes is the group that leaves", "B(OH)₂–OSi(OH)₃ with each etchant"], "structures_ang": {"the separate cluster": ["O 2.422 1.452 0.560", "B 1.533 0.458 0.258", "O 1.956 -0.838 0.142", "O 0.203 0.745 0.060", "Si -1.135 -0.137 -0.262", "O -1.400 -1.011 1.094", "O -0.992 -1.056 -1.603", "O -2.360 0.864 -0.652", "H 2.009 2.328 0.617", "H 2.907 -0.954 0.293", "H -2.158 -1.614 1.121", "H -0.351 -1.783 -1.606", "H -2.633 1.546 -0.021"], "the reactants' complex": ["O 1.180 1.931 -3.256", "Si 0.601 1.047 -2.022", "O -1.009 1.249 -2.092", "O 1.024 -0.550 -2.140", "O 1.248 1.498 -0.605", "B 1.058 1.762 0.730", "O -0.076 1.417 1.414", "O 2.035 2.397 1.447", "O -1.385 -2.151 1.791", "P -1.319 -1.728 0.296", "O -2.259 -2.748 -0.460", "O 0.112 -2.122 -0.204", "O -1.668 -0.298 0.043", "O -0.196 -0.545 3.396", "H 2.137 1.992 -3.397", "H -1.490 0.711 -1.420", "H 0.895 -0.995 -2.993", "H -0.725 0.884 0.894", "H 2.809 2.628 0.913", "H -0.898 -1.530 2.455", "H -3.214 -2.632 -0.307", "H 0.478 -1.579 -0.964", "H 0.678 -0.874 3.661", "H -0.018 0.235 2.822"], "saddle 1": ["O 2.234 -1.140 -0.707", "Si 1.214 -0.280 -1.636", "O 2.124 0.141 -2.923", "O -0.101 -1.172 -2.117", "O 0.528 0.971 -0.904", "B 0.286 1.745 0.248", "O 1.183 1.524 1.323", "O -0.087 3.083 0.059", "O -3.358 -0.226 1.392", "P -1.962 -0.299 0.672", "O -2.310 -0.632 -0.817", "O -1.174 -1.517 1.237", "O -1.282 1.014 0.887", "O 1.255 -1.076 1.868", "H 1.988 -1.274 0.238", "H 1.696 0.567 -3.680", "H 0.027 -2.045 -2.519", "H 1.070 2.170 2.035", "H -0.615 3.206 -0.743", "H -3.917 -1.021 1.324", "H -1.518 -0.895 -1.383", "H 1.623 -1.397 2.705", "H 1.307 -0.081 1.873", "H -0.211 -1.364 1.565"], "intermediate 1": ["O -2.900 -0.870 -1.777", "Si -1.461 -0.849 -1.010", "O -0.270 -1.459 -1.981", "O -1.659 -1.770 0.345", "O -0.991 0.574 -0.505", "B -0.102 1.645 -0.102", "O 0.989 1.756 -1.088", "O -0.748 2.915 0.035", "O 1.652 0.387 3.311", "P 0.948 -0.024 1.956", "O -0.328 -0.819 2.438", "O 1.894 -0.873 1.173", "O 0.507 1.283 1.276", "O 2.111 -0.449 -1.325", "H -2.983 -0.452 -2.647", "H -0.410 -2.283 -2.474", "H -1.852 -2.718 0.286", "H 1.578 2.501 -0.895", "H -1.447 2.888 0.703", "H 1.141 0.977 3.893", "H -0.869 -1.234 1.706", "H 1.351 -0.976 -1.699", "H 1.723 0.542 -1.296", "H 2.125 -0.691 -0.325"], "saddle 2": ["O 1.661 -1.915 1.536", "Si 1.766 -0.981 0.214", "O 2.194 0.575 0.531", "O 2.857 -1.540 -0.850", "O 0.250 -0.866 -0.443", "B -1.131 -0.851 0.383", "O -2.185 -1.119 -0.523", "O -1.036 -1.801 1.447", "O -1.375 2.049 -1.019", "P -1.066 1.938 0.431", "O 0.355 2.484 0.840", "O -2.069 2.857 1.233", "O -1.172 0.506 1.016", "O -0.075 0.301 -2.531", "H 0.721 -2.046 1.813", "H 3.082 0.789 0.858", "H 2.885 -2.486 -1.061", "H -2.310 -0.421 -1.182", "H -1.364 -2.669 1.170", "H -0.620 1.048 -2.147", "H 1.098 1.822 0.737", "H -1.940 2.886 2.198", "H 0.122 -0.378 -1.500", "H -0.649 -0.182 -3.149"], "the products' complex": ["O 1.693 -1.709 1.471", "Si 0.913 -2.049 0.074", "O -0.621 -1.590 0.441", "O 0.999 -3.626 -0.353", "O 1.533 -1.296 -1.227", "B 1.288 2.081 -0.149", "O 2.191 1.390 -0.906", "O 1.621 3.201 0.539", "O -1.211 3.077 1.499", "P -1.224 1.766 0.826", "O -1.144 0.572 1.840", "O -2.473 1.569 -0.095", "O 0.007 1.538 -0.156", "O -2.435 -0.746 -1.373", "H 2.626 -1.958 1.557", "H -1.267 -1.413 -0.290", "H 0.617 -4.289 0.242", "H 3.091 1.751 -0.902", "H 0.869 3.587 1.024", "H -3.280 -1.224 -1.421", "H -0.942 -0.317 1.410", "H -2.515 0.700 -0.604", "H 1.794 -0.351 -1.154", "H -2.129 -0.665 -2.292"], "intermediate 2": ["O 1.078 -2.235 -0.386", "Si 1.843 -0.890 0.184", "O 3.402 -1.010 -0.293", "O 1.820 -0.804 1.809", "O 1.124 0.369 -0.531", "B -0.169 0.963 -0.573", "O -0.189 2.392 -0.419", "O -0.766 0.614 -1.958", "O -1.271 2.329 1.946", "P -1.370 0.754 1.897", "O -2.870 0.383 2.226", "O -0.499 0.061 2.878", "O -1.119 0.357 0.413", "O -0.752 -1.874 -2.363", "H 1.331 -3.109 -0.051", "H 4.048 -0.378 0.055", "H 0.984 -0.515 2.258", "H 0.654 2.803 -0.661", "H -1.653 0.987 -2.108", "H -0.830 2.662 1.106", "H -3.543 0.811 1.667", "H -0.794 -0.409 -2.175", "H -0.079 -2.153 -1.694", "H -0.378 -2.108 -3.227"]}, "run_times": ["search by a learned potential (OrbMol-v2) plus a model of solvation (24 atoms): 536 s on 32 vCPUs (AMD EPYC).", "convergence of saddles, with the descents to their ends, by B3LYP-D4 in C-PCM water, in PySCF, 7 runs (24 atoms): 501 to 1,126 s each on 8 vCPUs (AMD EPYC, Intel Xeon).", "relaxation of the lowest candidates by B3LYP-D4 in C-PCM water, in PySCF, 4 runs (24 atoms): 348 to 516 s each on 8 vCPUs (AMD EPYC, Intel Xeon).", "vibrations by B3LYP-D4 in C-PCM water, in PySCF, 7 runs (13 to 24 atoms): 165 to 932 s each on 16 vCPUs (AMD EPYC, Intel Xeon).", "def2-TZVPD single points in PySCF, in four functionals in SMD water, and in ωB97M-V also in C-PCM and a vacuum, 12 runs (24 atoms): 469 to 773 s each on 8 vCPUs (AMD EPYC, Intel Xeon).", "search by a learned potential (OrbMol-v2) plus a model of solvation, 3 runs (11 to 13 atoms): 113 to 210 s each on 16 vCPUs (AMD EPYC).", "relaxation of the lowest candidates by B3LYP-D4 in C-PCM water, in PySCF, 5 runs (8 to 13 atoms): 57 to 233 s each on 4 vCPUs (AMD EPYC).", "vibrations by B3LYP-D4 in C-PCM water, in PySCF, 4 runs (8 to 12 atoms): 62 to 234 s each on 4 vCPUs (AMD EPYC).", "search by a learned potential (OrbMol-v2) plus a model of solvation, 2 runs (8 to 9 atoms): 161 to 208 s each on 4 vCPUs (AMD EPYC).", "def2-TZVPD single points in PySCF, in four functionals in SMD water, and in ωB97M-V also in C-PCM and a vacuum, 5 runs (8 to 13 atoms): 99 to 234 s each on 4 vCPUs (AMD EPYC, Intel Xeon)."]}